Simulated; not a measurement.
{"formula": "GeAs4Te7", "space_group": "P-3m1", "property": "infrared spectrum", "method": {"name": "r²SCAN+rVV10, from the harmonic vibrations at Γ and the Born charges, with the response to a field in r²SCAN", "program": "dft", "known_error": "In our tests of r²SCAN on 200 measured infrared and Raman lines of 41 crystals, half of the frequencies were within 1.6% and nine in ten within 7%, soft ones worst, but no intensity was compared with a measurement."}, "notes": ["By symmetry, the optical modes are 5A1g + 5Eg, seen in Raman spectra alone; and 6A2u + 6Eu, seen in infrared spectra alone.", "The remaining notes are on the crystal's structure and ground state.", "The ground state's two gaps alone don't show whether spin–orbit coupling has inverted the bands.", "With spin–orbit coupling a gap in r²SCAN+rVV10 is usually too narrow, unless the bands are inverted, so it needn't be nearer the real one than the gap without."], "caution": "Some of these results are doubtful; see the notes after them.", "values": {"infrared_active_lines": 12, "strongest_line_cm-1": null}, "structure": {"cell": {"a": 4.076, "c": 23.197}, "sites": [["Ge", "1a", 0, 0, 0], ["As", "2d", "1/3", "2/3", 0.1554], ["As", "2d", "1/3", "2/3", 0.4211], ["Te", "1b", 0, 0, 0.5], ["Te", "2c", 0, 0, 0.2228], ["Te", "2d", "1/3", "2/3", 0.6471], ["Te", "2d", "1/3", "2/3", 0.9248]], "relaxed_in": "r²SCAN+rVV10", "starting_structure": "a calculated one from the Materials Project"}, "ground_state": {"method": "r²SCAN+rVV10", "program": "dft", "energy_above_hull_meV_per_atom": 21, "magnetic_order": "none"}, "notes_on_the_results": {"notes": ["The response to a field didn't converge with the k-points. The DFT code puts the error of ε∞ at 47. So the spectrum's numbers are only as calculated, and the instability is unsure too. None but the number of lines counts as a value.", "Of the other modes, the infrared spectrum allows those at 10, 24, 76, 95, 109, 120, 129, 183 and 194 cm⁻¹, and forbids those at 36, 54, 54, 75, 109, 113, 124, 129 and 199 cm⁻¹.", "The mode at 57i cm⁻¹ would give the strongest line if its frequency were real.", "The Born charges, as means over directions and each element's atoms, are 7.55 for Ge, 8.95 for As and −6.19 for Te.", "An imaginary frequency means that in r²SCAN+rVV10 the crystal would distort along that vibration. Moving the atoms along the vibration at 57i cm⁻¹ would lower the space group to Cm or C2, or further, depending on how its components are combined.", "The lines are at their harmonic, transverse frequencies, and a negative one is imaginary. Stability away from Γ wasn't calculated. Only some are described one by one, mostly the strongest. Intensities are areas, averaged over directions and for a mole of the formula as it's written. A relative one has the largest as 100, and is null where symmetry forbids the line. Brackets give the direction of the field that is absorbed. Only the main shares of the kinetic energy are given.", "Spin–orbit coupling more than halves the gap in r²SCAN+rVV10, so these values, which leave it out, may be far off.", "The remaining notes are on the crystal's structure and ground state.", "In r²SCAN+rVV10, a gap as narrow as this crystal's is often half the real one, or less."]}, "run_times": {"this_property": ["r²SCAN+rVV10 finite-difference Γ-point phonons with their ground state (12 atoms, 144 k-points): 7.9 min on 16 vCPUs (Intel Xeon).", "r²SCAN DFPT permittivity and Born charges with their ground state (12 atoms, 144 k-points, 432-point k-mesh for the field's response in a reduced basis): 20 min on 16 vCPUs (Intel Xeon).", "r²SCAN DFPT permittivity and Born charges with their ground state (12 atoms, 450 k-points, 768-point k-mesh for the field's response in a reduced basis): 21 min on 32 vCPUs (AMD EPYC).", "Together these used 19 vCPU-hours."]}}